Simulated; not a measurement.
{"material": "amorphous Sr₀.₆La₀.₄O₁.₂ on 4H-SiC", "family": "amorphous insulators on GaN and silicon carbide", "design": {"channel": "4H-SiC", "host": "Sr", "guest": "La", "share": 0.4, "nitrogen": 0}, "what": "one cell of amorphous Sr₀.₆La₀.₄O₁.₂", "formula": "La18Sr27O54", "method": "Quenched from the melt with the learned potential PET-MAD, which also gave the vibrations, and relaxed with its cell in r²SCAN (our DFT code). The gap with vibrations is from one snapshot, so its difference from the gap at rest is noisy. A gap is at Γ. It passes over one filled level for every 20 anions, and up to as many empty ones that are spread over fewer than ten atoms. The optical permittivity is from r²SCAN in VASP.", "check_against_measurements": {"summary": "Barriers for holes were compared with 18 photoemission values from three groups, mostly of simple oxides on GaN. A change of insulator within one group's values was 0.63 eV off, against 1.03 eV for predicting no change, but among the metal oxides alone it was hardly better than predicting no change. Barriers for electrons failed the same check (1.6 eV off, no better than no change), and oxynitrides, the interface's own dipole and the other properties are unchecked.", "properties": {"barrier for holes": {"bar": "missed, with an error in a change of 0.63 eV, where 0.5 was allowed and predicting no change gives 1.03", "least_change_taken_as_resolved": "0.65 eV"}}, "failed": {"barrier for electrons": "an error in a change of 1.63 eV, against a bar of 0.50 and 1.60 for predicting no change"}}, "known_limit": "Against 12 measured cases on GaN and SiC, ten of this method's conduction edges were within about 0.8 eV, as often high as low. MgO's was about 3 eV too low, and that of an oxide of Al and Ti 1.5 eV too high. So a change in the barrier for electrons between insulators was no better than predicting none.", "caveats": ["By our own rule, a cell is partly crystallised if its cations' strongest Bragg peak is over half a perfect crystal's. Glassy ones have 0.15 to 0.4 of it, and some lie between.", "The hybrid's gaps of these glasses can miss those of real films by about 2 eV either way. Silica's is 9.9 eV against a measured 8.9 (Afanas'ev and Stesmans, 2000), and MgO's barriers on GaN are 2.3 eV for holes and 0.1 for electrons, against a measured 1.2 and 2.8 (Supardan and colleagues, 2019)."], "quench_ps": 13.8, "partly_crystallised": false, "density_g_cm3": 4.687, "optical_permittivity_zz": 3.436, "gap_ev": {"r2scan": 2.542, "hse06": 3.447, "dielectric_dependent_pbe0": 4.494, "dielectric_dependent_pbe0_with_vibrations": 4.224}, "cations": {"La": {"anions_around": 5.5, "median_bond_angstrom": 2.403}, "Sr": {"anions_around": 5.148, "median_bond_angstrom": 2.5}}, "largest_force_left_ev_angstrom": 0.031, "structure_from_learned_potential": {"lattice_angstrom": [[12.649, 0.0, 0.0], [0.0, 12.649, 0.0], [0.0, 0.0, 12.649]], "sites_fractional": [["O", 0.9387, 0.0593, 0.733], ["La", 0.8738, 0.6817, 0.4164], ["La", 0.7467, 0.1904, 0.3314], ["La", 0.6255, 0.8534, 0.7958], ["Sr", 0.2255, 0.8226, 0.8899], ["O", 0.5514, 0.4766, 0.2735], ["Sr", 0.0761, 0.8832, 0.4726], ["La", 0.0485, 0.1671, 0.317], ["La", 0.1056, 0.5379, 0.9032], ["Sr", 0.9685, 0.025, 0.0784], ["O", 0.0041, 0.4044, 0.0072], ["O", 0.7732, 0.4087, 0.0178], ["La", 0.3899, 0.6008, 0.8687], ["Sr", 0.4584, 0.0846, 0.7903], ["O", 0.2613, 0.474, 0.975], ["O", 0.6499, 0.0296, 0.3974], ["O", 0.6077, 0.7655, 0.9519], ["O", 0.5099, 0.749, 0.5138], ["Sr", 0.623, 0.4148, 0.4413], ["O", 0.6997, 0.5049, 0.7553], ["Sr", 0.8689, 0.4128, 0.8452], ["La", 0.7396, 0.8227, 0.0629], ["O", 0.064, 0.3509, 0.2868], ["O", 0.8914, 0.1063, 0.2422], ["O", 0.8937, 0.9721, 0.5134], ["Sr", 0.8897, 0.5594, 0.0905], ["O", 0.0107, 0.5146, 0.7413], ["Sr", 0.3759, 0.3846, 0.5893], ["O", 0.3456, 0.7264, 0.9984], ["La", 0.6309, 0.3997, 0.1327], ["O", 0.9257, 0.23, 0.428], ["O", 0.9165, 0.8459, 0.1], ["Sr", 0.3542, 0.5908, 0.1375], ["O", 0.619, 0.0204, 0.871], ["Sr", 0.3963, 0.34, 0.9674], ["O", 0.5374, 0.9669, 0.6425], ["O", 0.7034, 0.2471, 0.4933], ["La", 0.2987, 0.8488, 0.3078], ["O", 0.0615, 0.6649, 0.03], ["Sr", 0.6119, 0.6606, 0.2831], ["O", 0.8588, 0.6162, 0.9036], ["Sr", 0.3783, 0.8494, 0.6384], ["Sr", 0.6318, 0.1228, 0.0355], ["O", 0.4412, 0.7368, 0.2497], ["Sr", 0.415, 0.3207, 0.2706], ["O", 0.7215, 0.6512, 0.1274], ["La", 0.7948, 0.0897, 0.8404], ["O", 0.2807, 0.4524, 0.243], ["O", 0.226, 0.6459, 0.7999], ["La", 0.574, 0.6094, 0.647], ["O", 0.4658, 0.4747, 0.753], ["O", 0.5057, 0.4903, 0.0214], ["Sr", 0.8316, 0.9401, 0.3277], ["O", 0.5941, 0.2194, 0.204], ["O", 0.974, 0.7287, 0.5658], ["O", 0.7302, 0.7834, 0.3714], ["O", 0.9765, 0.5913, 0.2797], ["O", 0.9743, 0.8176, 0.3372], ["O", 0.7915, 0.3525, 0.2434], ["La", 0.9006, 0.2867, 0.1012], ["O", 0.0749, 0.1804, 0.131], ["O", 0.4806, 0.724, 0.7528], ["O", 0.8079, 0.8905, 0.8546], ["O", 0.2128, 0.6876, 0.2704], ["O", 0.6337, 0.9493, 0.1364], ["Sr", 0.956, 0.7772, 0.9136], ["Sr", 0.8482, 0.6018, 0.6807], ["Sr", 0.5452, 0.1489, 0.5337], ["Sr", 0.1689, 0.3531, 0.1144], ["O", 0.2622, 0.8212, 0.4832], ["La", 0.6045, 0.3373, 0.7734], ["Sr", 0.1288, 0.6292, 0.6374], ["O", 0.156, 0.985, 0.2778], ["La", 0.9009, 0.8798, 0.6724], ["O", 0.374, 0.9666, 0.1791], ["La", 0.0545, 0.7511, 0.1919], ["O", 0.8309, 0.144, 0.0086], ["La", 0.1515, 0.514, 0.3419], ["Sr", 0.3801, 0.6347, 0.4324], ["O", 0.7291, 0.7719, 0.6499], ["La", 0.2338, 0.0668, 0.1142], ["O", 0.2301, 0.5271, 0.5037], ["Sr", 0.8576, 0.1682, 0.5878], ["O", 0.3206, 0.229, 0.1086], ["O", 0.3041, 0.9657, 0.7795], ["O", 0.492, 0.5158, 0.5236], ["O", 0.4798, 0.2401, 0.6852], ["Sr", 0.4721, 0.8331, 0.0788], ["O", 0.1333, 0.9783, 0.9834], ["O", 0.5497, 0.2463, 0.921], ["O", 0.7873, 0.5333, 0.4865], ["Sr", 0.9037, 0.4117, 0.3829], ["Sr", 0.1204, 0.0255, 0.7967], ["La", 0.6384, 0.8702, 0.5099], ["O", 0.451, 0.2806, 0.4428], ["Sr", 0.5274, 0.0429, 0.2571], ["O", 0.7782, 0.2518, 0.7581], ["O", 0.059, 0.8494, 0.7634], ["Sr", 0.6705, 0.5832, 0.9384]]}, "structure_after_r2scan": {"lattice_angstrom": [[12.644, 0.123, -0.229], [0.123, 12.61, 0.2], [-0.229, 0.2, 12.742]], "sites_fractional": [["O", 0.9502, 0.0698, 0.7277], ["La", 0.8778, 0.6879, 0.3913], ["La", 0.7422, 0.2016, 0.3281], ["La", 0.6379, 0.8557, 0.8031], ["Sr", 0.2111, 0.8035, 0.9068], ["O", 0.5353, 0.4772, 0.2775], ["Sr", 0.0871, 0.8818, 0.4472], ["La", 0.041, 0.1728, 0.322], ["La", 0.1009, 0.5363, 0.8976], ["Sr", 0.9563, 0.0121, 0.0968], ["O", 0.0018, 0.4034, 0.0059], ["O", 0.7636, 0.3992, 0.0045], ["La", 0.3855, 0.5854, 0.8714], ["Sr", 0.4591, 0.0893, 0.794], ["O", 0.2567, 0.4502, 0.9541], ["O", 0.6433, 0.0347, 0.3989], ["O", 0.6389, 0.7749, 0.974], ["O", 0.5042, 0.7531, 0.4913], ["Sr", 0.6133, 0.4103, 0.4492], ["O", 0.7011, 0.5107, 0.7495], ["Sr", 0.8626, 0.4198, 0.8403], ["La", 0.7275, 0.7996, 0.133], ["O", 0.0645, 0.3529, 0.2832], ["O", 0.883, 0.1115, 0.2458], ["O", 0.9296, 0.993, 0.5012], ["Sr", 0.9007, 0.5556, 0.0889], ["O", 0.0042, 0.5205, 0.735], ["Sr", 0.3776, 0.3847, 0.5897], ["O", 0.3557, 0.7146, 0.9981], ["La", 0.6429, 0.4325, 0.1427], ["O", 0.9245, 0.2457, 0.4238], ["O", 0.8977, 0.8272, 0.0905], ["Sr", 0.3775, 0.5923, 0.1493], ["O", 0.6285, 0.0241, 0.8655], ["Sr", 0.4018, 0.3291, 0.0012], ["O", 0.5344, 0.9613, 0.6422], ["O", 0.7071, 0.2467, 0.4925], ["La", 0.3259, 0.8435, 0.3143], ["O", 0.0743, 0.6763, 0.0198], ["Sr", 0.5971, 0.6497, 0.3373], ["O", 0.8596, 0.6088, 0.9097], ["Sr", 0.3723, 0.8525, 0.6587], ["Sr", 0.6422, 0.1248, 0.031], ["O", 0.4583, 0.7414, 0.2387], ["Sr", 0.4173, 0.3209, 0.2731], ["O", 0.7221, 0.6098, 0.1533], ["La", 0.8032, 0.0908, 0.831], ["O", 0.2786, 0.4504, 0.2279], ["O", 0.2215, 0.6422, 0.7992], ["La", 0.5691, 0.6112, 0.651], ["O", 0.468, 0.4774, 0.7457], ["O", 0.5054, 0.4922, 0.0152], ["Sr", 0.8264, 0.9566, 0.3468], ["O", 0.5945, 0.2328, 0.1987], ["O", 0.9694, 0.7301, 0.5473], ["O", 0.7272, 0.7918, 0.3507], ["O", 0.9908, 0.5999, 0.2689], ["O", 0.9654, 0.8296, 0.3127], ["O", 0.8004, 0.3568, 0.2348], ["La", 0.8941, 0.2826, 0.0917], ["O", 0.0684, 0.172, 0.1387], ["O", 0.4889, 0.7209, 0.7645], ["O", 0.8146, 0.9021, 0.8068], ["O", 0.2259, 0.692, 0.2785], ["O", 0.6301, 0.9604, 0.1381], ["Sr", 0.9336, 0.7792, 0.9131], ["Sr", 0.8414, 0.6054, 0.6539], ["Sr", 0.5535, 0.1482, 0.539], ["Sr", 0.1654, 0.3447, 0.1124], ["O", 0.2627, 0.8094, 0.4993], ["La", 0.5981, 0.3384, 0.7876], ["Sr", 0.1247, 0.6314, 0.6337], ["O", 0.168, 0.9611, 0.28], ["La", 0.9178, 0.8899, 0.6578], ["O", 0.3757, 0.9584, 0.1791], ["La", 0.0673, 0.7607, 0.181], ["O", 0.8381, 0.1348, 0.0021], ["La", 0.1569, 0.5097, 0.3317], ["Sr", 0.3524, 0.6397, 0.4539], ["O", 0.7185, 0.7673, 0.642], ["La", 0.2255, 0.0558, 0.1249], ["O", 0.2194, 0.5167, 0.5055], ["Sr", 0.8696, 0.1897, 0.589], ["O", 0.3167, 0.2151, 0.1314], ["O", 0.3033, 0.9646, 0.7977], ["O", 0.4882, 0.5215, 0.5197], ["O", 0.4902, 0.2436, 0.6831], ["Sr", 0.4741, 0.8405, 0.0658], ["O", 0.1192, 0.9583, 0.0029], ["O", 0.524, 0.2289, 0.9152], ["O", 0.7766, 0.5454, 0.4643], ["Sr", 0.9044, 0.4232, 0.3701], ["Sr", 0.119, 0.0191, 0.8144], ["La", 0.628, 0.8708, 0.51], ["O", 0.4523, 0.282, 0.4475], ["Sr", 0.5229, 0.0551, 0.2482], ["O", 0.7734, 0.2581, 0.7554], ["O", 0.0563, 0.8463, 0.7691], ["Sr", 0.6733, 0.5904, 0.932]]}, "run_times": ["r²SCAN and HSE06 on the channel's crystal in our DFT code (8 atoms): 8 s on 16 vCPUs (Intel Xeon).", "melt, quench and vibrations of the glass with PET-MAD, 6 runs (99 atoms): 1,492 to 2,119 s each on 4 vCPUs (AMD EPYC).", "r²SCAN relaxation of the glass in our DFT code, 6 runs (99 atoms): 334 to 785 s each on 16 vCPUs (AMD EPYC, Intel Xeon).", "levels of the glass in our DFT code, once with HSE06 and twice with dielectric-dependent PBE0, 6 runs (99 atoms): 349 to 978 s each on 16 vCPUs (AMD EPYC, Intel Xeon).", "melt and quench of the insulator on the channel with PET-MAD, 10 runs (268 atoms): 1,048 to 1,860 s each on 16 vCPUs (AMD EPYC).", "r²SCAN relaxation of the stack in our DFT code, 10 runs (364 atoms): 319 to 863 s each on 16 vCPUs (Intel Xeon)."]}